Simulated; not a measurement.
{"material": "Fm-3m GdSb(100) on P-3m1 Ta₂C(0001)", "family": "joints between two conductors", "design": {"substrate": "Ta2C", "film": "GdSb", "fit": 1}, "method": "One abrupt interface between two stoichiometric slabs in vacuum, at 0 K, with the film strained to the substrate. Indices are on the axes of each space group's standard setting. Each crystal was relaxed beforehand in r²SCAN+rVV10 in VASP. The learned potential PET-MAD ranked its faces and endings, and with D3 chose the arrangement, and but for magnetic metals and some other magnets set the film's thinning and inner displacements and each slab's far face, which DFT holds as they are. r²SCAN+rVV10 in our DFT code (PAW, 480 eV, dipole correction) relaxed up to 6 Å on each side of the interface, and the same atoms of each slab alone, for up to three pairs of endings. The values are those of the pair with the highest work of separation less the cost of its two cuts, which is the potential's less what the bare slabs gain in DFT.", "check_against_measurements": {"summary": "The works were compared with published values for 30 pairs. The 6 pairs of solid elements, whose values rest on estimated surface energies, were 0.27 J/m² off (root mean square), but the 24 of a metal on a carbide, nitride or boride, mostly measured as liquid drops and then raised by 28% (the median by which the solid metals' calculated surface energies exceed their liquids' measured surface tensions), were 1.3 J/m² too high on average, and their differences hardly beat predicting none (1.15 against 1.26 J/m²). The work functions of 41 faces, nearly all of elements, were 0.31 eV off, and 0.11 eV too low on average. Works between other compounds, and the distance, are unchecked. About a fifth of the library was added after this comparison: most of its magnets, ordered alloys and semimetals, every crystal of over 24 atoms, and those with Pr, Nd or a noble gas.", "properties": {"work of separation": {"bar": "missed, with an error in a change of 1.18 J/m², against a bar of 0.45 and 1.44 for predicting no change", "least_change_taken_as_resolved": "1.45 J/m²"}, "contact potential": {"bar": "missed, with an error in a change of 0.41 eV, against a bar of 0.30 and 0.82 for predicting no change", "least_change_taken_as_resolved": "0.45 eV"}}}, "known_limit": "Where our DFT code holds a lanthanide's 4f shell in the core, it uses pslibrary's PAW files with an added f projector. That projector was set by agreement with VASP, so a repeat in VASP isn't wholly independent.", "warnings": ["The 4f electrons of Gd are held in the core, as for a trivalent atom, by pslibrary's PAW files with an added f projector that was set by agreement with VASP.", "Nothing tests how far the two crystals would react in time, or whether this interface could be grown. Other faces, endings or oxygen contents can give very different values."], "caution": "Some of these results are doubtful; see the notes after them.", "substrate": {"formula": "Ta2C", "space_group": "P-3m1", "lattice_lengths_A": [3.103, 3.103, 4.935], "face": "(0001)", "cells_in_the_ending": 1, "outer_planes_before_relaxing": "Ta, C at 1.3 Å, Ta at 2.5 Å", "on_the_relaxed_bare_face": "each element's outermost atom lies at a depth of 0.0 Å for Ta and 1.2 Å for C", "bare_work_function_eV": 5.05}, "film": {"formula": "GdSb", "space_group": "Fm-3m", "lattice_lengths_A": [6.228, 6.228, 6.228], "face": "(100)", "cells_in_the_ending": 1, "outer_planes_before_relaxing": "GdSb, GdSb at 3.1 Å", "on_the_relaxed_bare_face": "each element's outermost atom lies at a depth of 0.0 Å for Sb and 0.2 Å for Gd", "note": "The lattice lengths are the unstrained crystal's, and the bare levels the strained film's.", "bare_work_function_eV": 4.09}, "fit": "5 cells of GdSb(100) on 12 of Ta₂C(0001), with [001] along [11-20], in 100.0 Å² and 148 atoms; the film is strained by +3.5% and −0.4% in the plane and −0.2% along its normal", "values": {"work_of_separation_J_per_m2": 2.62, "shortest_distance_across_A": 2.77, "contact_potential_eV": -0.96}, "standard_errors": {}, "definitions": {"work_of_separation_J_per_m2": "The energy to part the interface into two relaxed slabs, with the film still strained.", "shortest_distance_across_A": "The shortest distance between an atom of the substrate and one of the film.", "contact_potential_eV": "The film's work function less the substrate's, on the bare faces that join."}, "search": ["the learned potential PET-MAD, with D3's dispersion, relaxed 32 placings, and has a work of separation of 2.73 J/m² for this one", "Ta₂C ends, before relaxing and in one cell of its face, in Ta, C at 1.3 Å, Ta at 2.5 Å", "GdSb ends, before relaxing and in one cell of its face, in GdSb, GdSb at 3.1 Å", "the potential has no spin, and was given Y in place of Gd"], "other_endings": [], "bonding": "shortest distance across 2.77 Å (Sb–Ta, the film's atom first); contacts within 1.17 times their covalent radii and 0.7 Å of both atoms' shortest: Sb–Ta 15.0 per nm² at 2.77–3.20 Å, Gd–Ta 12.0 per nm² at 3.08–3.58 Å", "structure": {"cell_A": [[6.205, 0.0, 0.0], [-3.103, 16.122, 0.0], [0.0, 0.0, 38.4]], "symbols": "Ta C Ta Ta C Ta Ta C Ta Ta C Ta Ta C Ta Ta C Ta Ta C Ta Ta C Ta Ta C Ta Ta C Ta Ta C Ta Ta C Ta Ta C Ta Ta C Ta Ta C Ta Ta C Ta Ta C Ta Ta C Ta Ta C Ta Ta C Ta Ta C Ta Ta C Ta Ta C Ta Ta C Ta Ta C Ta Ta C Ta Ta C Ta Ta C Ta Ta C Ta Ta C Ta Ta C Ta Ta C Ta Ta C Ta Ta C Ta Ta C Ta Ta C Ta Gd Sb Gd Sb Gd Sb Gd Sb Gd Sb Gd Sb Gd Sb Gd Sb Gd Sb Gd Sb Gd Sb Gd Sb Gd Sb Gd Sb Gd Sb Gd Sb Gd Sb Gd Sb Gd Sb Gd Sb", "substrate_atoms": 108, "positions_from_the_learned_potential_A": [[1.55, 0.9, 7.07], [0.0, 0.0, 8.34], [0.01, 1.8, 9.58], [1.55, 0.9, 12.0], [0.0, 0.0, 13.25], [0.0, 1.79, 14.5], [1.54, 0.9, 16.95], [0.01, 0.01, 18.2], [-0.04, 1.8, 19.52], [4.66, 0.9, 7.07], [3.11, 0.0, 8.34], [3.11, 1.8, 9.58], [4.65, 0.9, 12.0], [3.1, -0.0, 13.25], [3.1, 1.79, 14.5], [4.65, 0.9, 16.95], [-0.0, 16.11, 18.21], [3.08, 1.79, 19.44], [3.1, 3.59, 7.07], [1.56, 2.69, 8.34], [1.56, 4.48, 9.58], [3.1, 3.58, 12.0], [1.55, 2.69, 13.25], [1.55, 4.48, 14.5], [3.11, 3.58, 16.95], [1.54, 2.69, 18.23], [1.59, 4.51, 19.42], [1.55, 6.27, 7.07], [0.0, 5.38, 8.34], [0.01, 7.17, 9.58], [1.55, 6.27, 12.0], [0.0, 5.37, 13.25], [0.0, 7.17, 14.5], [1.56, 6.25, 16.9], [0.02, 5.38, 18.18], [-0.01, 7.18, 19.35], [0.0, 8.96, 7.07], [-1.55, 8.07, 8.34], [-1.55, 9.86, 9.58], [0.0, 8.96, 12.0], [4.65, 8.06, 13.25], [-1.55, 9.85, 14.5], [0.01, 8.96, 16.89], [4.65, 8.07, 18.14], [-1.51, 9.85, 19.36], [0.0, 3.59, 7.07], [4.66, 2.69, 8.34], [4.66, 4.48, 9.58], [0.0, 3.58, 12.0], [4.65, 2.69, 13.25], [4.65, 4.48, 14.5], [-0.0, 3.57, 16.96], [4.65, 2.7, 18.22], [4.68, 4.51, 19.48], [4.66, 6.27, 7.07], [3.11, 5.38, 8.34], [3.11, 7.17, 9.58], [4.65, 6.27, 12.0], [3.1, 5.37, 13.25], [3.1, 7.17, 14.5], [4.66, 6.26, 16.91], [3.13, 5.38, 18.18], [3.08, 7.2, 19.38], [3.1, 8.96, 7.07], [1.56, 8.07, 8.34], [1.56, 9.86, 9.58], [3.1, 8.96, 12.0], [1.55, 8.06, 13.25], [1.55, 9.85, 14.5], [3.11, 8.96, 16.88], [1.54, 8.06, 18.1], [1.6, 9.82, 19.37], [1.55, 11.65, 7.07], [0.0, 10.75, 8.34], [0.01, 12.54, 9.58], [1.55, 11.64, 12.0], [0.0, 10.75, 13.25], [0.0, 12.54, 14.5], [1.55, 11.65, 16.92], [0.02, 10.75, 18.16], [-0.02, 12.5, 19.48], [0.0, 14.33, 7.07], [-1.55, 13.44, 8.34], [-1.55, 15.23, 9.58], [0.0, 14.33, 12.0], [-1.55, 13.43, 13.25], [-1.55, 15.23, 14.5], [-0.01, 14.33, 16.93], [-1.56, 13.42, 18.19], [-1.55, 15.19, 19.42], [-1.55, 11.65, 7.07], [3.11, 10.75, 8.34], [3.11, 12.54, 9.58], [-1.55, 11.64, 12.0], [3.1, 10.75, 13.25], [3.1, 12.54, 14.5], [-1.54, 11.65, 16.91], [3.13, 10.74, 18.13], [3.07, 12.51, 19.4], [3.1, 14.33, 7.07], [1.56, 13.44, 8.34], [1.56, 15.23, 9.58], [3.1, 14.33, 12.0], [1.55, 13.43, 13.25], [1.55, 15.23, 14.5], [3.1, 14.33, 16.93], [1.53, 13.42, 18.17], [1.56, 15.2, 19.4], [0.85, 3.73, 31.1], [3.95, 3.73, 31.33], [3.96, 3.73, 28.2], [0.85, 3.73, 28.12], [0.77, 3.73, 25.06], [3.89, 3.73, 25.17], [3.53, 3.58, 22.21], [0.39, 3.67, 21.85], [0.85, 10.18, 31.1], [3.95, 10.18, 31.33], [3.96, 10.18, 28.2], [0.85, 10.18, 28.12], [0.74, 10.19, 25.03], [3.87, 10.19, 25.12], [3.41, 10.37, 22.14], [0.26, 10.39, 21.79], [3.95, 6.95, 31.1], [0.85, 6.95, 31.33], [0.85, 6.95, 28.2], [3.96, 6.96, 28.12], [4.02, 6.94, 25.03], [0.9, 6.97, 25.11], [1.35, 6.89, 22.11], [4.48, 6.72, 21.76], [3.95, 0.5, 31.1], [0.85, 0.51, 31.33], [0.85, 0.5, 28.2], [3.96, 0.51, 28.12], [4.01, 0.51, 25.07], [0.9, 0.52, 25.18], [1.08, 0.51, 22.23], [4.22, 0.58, 21.84], [-2.25, 13.4, 31.1], [0.85, 13.4, 31.33], [0.85, 13.4, 28.2], [-2.25, 13.4, 28.12], [-2.18, 13.44, 25.06], [0.91, 13.43, 25.18], [1.13, 13.61, 22.23], [-1.93, 13.5, 21.83]], "relaxed_positions_A": [[1.55, 0.9, 7.07], [0.0, 0.0, 8.34], [0.01, 1.8, 9.58], [1.55, 0.9, 12.0], [0.0, 0.0, 13.25], [0.0, 1.79, 14.5], [1.54, 0.91, 16.99], [-0.01, -0.0, 18.22], [-0.07, 1.8, 19.53], [4.66, 0.9, 7.07], [3.11, 0.0, 8.34], [3.11, 1.8, 9.58], [4.65, 0.9, 12.0], [3.1, 0.0, 13.25], [3.1, 1.79, 14.5], [4.65, 0.9, 16.96], [-0.01, 16.11, 18.22], [3.09, 1.79, 19.46], [3.1, 3.59, 7.07], [1.56, 2.69, 8.34], [1.56, 4.48, 9.58], [3.1, 3.58, 12.0], [1.55, 2.69, 13.25], [1.55, 4.48, 14.5], [3.11, 3.58, 16.98], [1.53, 2.69, 18.25], [1.57, 4.52, 19.43], [1.55, 6.27, 7.07], [0.0, 5.38, 8.34], [0.01, 7.17, 9.58], [1.55, 6.27, 12.0], [0.0, 5.37, 13.25], [0.0, 7.17, 14.5], [1.56, 6.26, 16.93], [0.01, 5.38, 18.18], [-0.01, 7.18, 19.36], [0.0, 8.96, 7.07], [-1.55, 8.07, 8.34], [-1.55, 9.86, 9.58], [0.0, 8.96, 12.0], [4.65, 8.06, 13.25], [-1.55, 9.85, 14.5], [0.0, 8.97, 16.92], [4.65, 8.07, 18.15], [-1.51, 9.85, 19.39], [0.0, 3.59, 7.07], [4.66, 2.69, 8.34], [4.66, 4.48, 9.58], [0.0, 3.58, 12.0], [4.65, 2.69, 13.25], [4.65, 4.48, 14.5], [-0.0, 3.57, 16.98], [4.64, 2.7, 18.23], [4.7, 4.52, 19.5], [4.66, 6.27, 7.07], [3.11, 5.38, 8.34], [3.11, 7.17, 9.58], [4.65, 6.27, 12.0], [3.1, 5.37, 13.25], [3.1, 7.17, 14.5], [4.65, 6.26, 16.93], [3.12, 5.39, 18.21], [3.09, 7.22, 19.39], [3.1, 8.96, 7.07], [1.56, 8.07, 8.34], [1.56, 9.86, 9.58], [3.1, 8.96, 12.0], [1.55, 8.06, 13.25], [1.55, 9.85, 14.5], [3.11, 8.96, 16.91], [1.54, 8.06, 18.12], [1.59, 9.8, 19.41], [1.55, 11.65, 7.07], [0.0, 10.75, 8.34], [0.01, 12.54, 9.58], [1.55, 11.64, 12.0], [0.0, 10.75, 13.25], [0.0, 12.54, 14.5], [1.55, 11.65, 16.95], [0.02, 10.75, 18.18], [-0.04, 12.52, 19.5], [0.0, 14.33, 7.07], [-1.55, 13.44, 8.34], [-1.55, 15.23, 9.58], [0.0, 14.33, 12.0], [-1.55, 13.43, 13.25], [-1.55, 15.23, 14.5], [-0.01, 14.33, 16.96], [-1.57, 13.42, 18.18], [-1.56, 15.18, 19.43], [-1.55, 11.65, 7.07], [3.11, 10.75, 8.34], [3.11, 12.54, 9.58], [-1.55, 11.64, 12.0], [3.1, 10.75, 13.25], [3.1, 12.54, 14.5], [-1.54, 11.65, 16.95], [3.12, 10.74, 18.17], [3.09, 12.52, 19.43], [3.1, 14.33, 7.07], [1.56, 13.44, 8.34], [1.56, 15.23, 9.58], [3.1, 14.33, 12.0], [1.55, 13.43, 13.25], [1.55, 15.23, 14.5], [3.09, 14.33, 16.94], [1.53, 13.42, 18.2], [1.55, 15.22, 19.42], [0.87, 3.75, 31.21], [3.98, 3.75, 31.44], [3.98, 3.75, 28.31], [0.88, 3.75, 28.23], [0.82, 3.75, 25.17], [3.94, 3.76, 25.24], [3.53, 3.59, 22.25], [0.42, 3.68, 21.85], [0.87, 10.2, 31.21], [3.98, 10.2, 31.44], [3.98, 10.2, 28.31], [0.88, 10.2, 28.23], [0.79, 10.23, 25.14], [3.9, 10.2, 25.18], [3.4, 10.48, 22.17], [0.28, 10.38, 21.82], [3.98, 6.97, 31.21], [0.87, 6.98, 31.44], [0.88, 6.98, 28.31], [3.98, 6.98, 28.23], [4.02, 6.95, 25.16], [0.91, 6.98, 25.17], [1.34, 6.93, 22.12], [4.47, 6.73, 21.75], [3.98, 0.52, 31.21], [0.87, 0.53, 31.44], [0.88, 0.53, 28.31], [3.98, 0.53, 28.23], [4.04, 0.54, 25.19], [0.92, 0.53, 25.26], [1.14, 0.56, 22.27], [4.27, 0.6, 21.84], [-2.23, 13.42, 31.21], [0.87, 13.42, 31.44], [0.88, 13.42, 28.31], [-2.23, 13.43, 28.23], [-2.16, 13.44, 25.17], [0.93, 13.45, 25.25], [1.16, 13.58, 22.25], [-1.9, 13.54, 21.84]], "largest_force_eV_per_A": 0.047}, "notes_on_the_results": {"warnings": ["GdSb has few states at its Fermi level, which its faces, strain or doping can therefore move, and it's calculated without spin–orbit coupling."]}, "run_times": ["structure search with the learned potential PET-MAD and D3 (148 atoms): 112 s on 16 vCPUs (Intel Xeon).", "r²SCAN+rVV10 relaxation of a slab in our DFT code, 3 runs (40 to 148 atoms): 137 to 3,694 s each on 16 vCPUs (AMD EPYC, Intel Xeon).", "r²SCAN+rVV10 single point of a slab in our DFT code (148 atoms): 2,412 s on 60 vCPUs (Intel Xeon).", "r²SCAN+rVV10 relaxation of a slab in our DFT code (108 atoms): 344 s on 16 vCPUs (Intel Xeon).", "r²SCAN+rVV10 single point of a slab in our DFT code (108 atoms): 217 s on 60 vCPUs (Intel Xeon).", "r²SCAN+rVV10 single point of a slab in our DFT code (40 atoms): 484 s on 16 vCPUs (Intel Xeon)."]}